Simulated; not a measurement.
{"formula": "C10H11BrClNO3", "space_group": "P2_1", "property": "band gap under pressure", "method": {"name": "r²SCAN+rVV10, from cells of slightly less and more volume with the shape and atoms relaxed, at 0 K", "program": "dft", "known_error": "In our tests of r²SCAN on nine mostly stiff crystals without moments, the gap's dE/d ln V was on average 1.0 eV from the measured one and its dE/dP 7 meV per GPa, though a soft crystal's error per GPa can be many times that."}, "notes": ["Its molecules, chains or layers are only weakly bound to one another, so the modulus, and any slope per GPa, is rough.", "The remaining notes are on the crystal's structure and ground state.", "In a crystal of molecules, the gap in r²SCAN+rVV10 was typically 35 to 45% narrower than by G₀W₀ in our tests."], "caution": "Some of these results are doubtful; see the notes after them.", "values": {"gap_slope_with_pressure_meV_per_GPa": -52.9, "gap_slope_with_log_volume_eV": 0.76, "least_direct_gap_slope_with_log_volume_eV": 0.78, "hydrostatic_bulk_modulus_GPa": 14.4}, "structure": {"cell": {"a": 8.63, "b": 6.892, "c": 9.043, "beta": 92.43}, "sites": [["C", "2a", 0.0455, 0, 0.2428], ["C", "2a", 0.1087, 0.2062, 0.2436], ["C", "2a", 0.1457, 0.8576, 0.3346], ["C", "2a", 0.1615, 0.7797, 0.0816], ["C", "2a", 0.2356, 0.9829, 0.8617], ["C", "2a", 0.2462, 0.8107, 0.942], ["C", "2a", 0.2637, 0.7966, 0.2236], ["C", "2a", 0.3222, 0.0097, 0.7376], ["C", "2a", 0.3437, 0.6697, 0.8857], ["C", "2a", 0.4192, 0.8593, 0.6992], ["H", "2a", 0.0053, 0.7223, 0.4653], ["H", "2a", 0.0742, 0.5014, 0.7207], ["H", "2a", 0.0597, 0.2832, 0.1467], ["H", "2a", 0.0806, 0.4406, 0.3672], ["H", "2a", 0.1051, 0.6371, 0.0761], ["H", "2a", 0.1591, 0.0969, 0.8973], ["H", "2a", 0.1989, 0.9263, 0.4335], ["H", "2a", 0.2355, 0.2039, 0.2359], ["H", "2a", 0.3211, 0.6613, 0.2551], ["H", "2a", 0.3158, 0.1428, 0.6743], ["H", "2a", 0.3516, 0.9091, 0.2131], ["O", "2a", 0.0444, 0.9259, 0.0943], ["O", "2a", 0.0581, 0.6913, 0.3737], ["O", "2a", 0.067, 0.2996, 0.3761], ["N", "2a", 0.4294, 0.6918, 0.7694], ["Br", "2a", 0.449, 0.3942, 0.4621], ["Cl", "2a", 0.3596, 0.4449, 0.9729]], "relaxed_in": "r²SCAN+rVV10", "starting_structure": "a measured one from the Crystallography Open Database"}, "ground_state": {"method": "r²SCAN+rVV10", "program": "dft", "energy_above_hull_meV_per_atom": 297, "band_gap_eV": 3.85, "magnetic_order": "none"}, "notes_on_the_results": {"notes": ["With 2% less and more volume (steps of 0.02 in ln V), and the shape and atoms relaxed, the pressure changes by +0.31 and −0.26 GPa, which is a bulk modulus of 14.4 GPa. Each 1% of volume changes a by 0.62%, b by 0.14% and c by 0.23%, and the angles too.", "The r²SCAN+rVV10 gap changes by −15 meV when squeezed and by +15 meV when stretched, so dE/d ln V is 0.76 eV and dE/dP is −52.9 meV per GPa.", "The least direct gap changes by −16 meV when squeezed and by +15 meV when stretched, so its dE/d ln V is 0.78 eV and its dE/dP is −54.4 meV per GPa.", "A slope of under 1 eV in the volume is within the method's error, so even its sign is unsure.", "The remaining notes are on the crystal's structure and ground state.", "Its volume ends 6% smaller than in the measured structure from which it began. The calculation leaves out thermal and zero-point expansion."]}, "run_times": {"this_property": ["r²SCAN+rVV10 relaxation in a fixed cell, 9 runs (54 atoms, 72 k-points): from 33 s (1 step) to 2.8 min (9 steps) on 16 vCPUs, summing to 18 min.", "r²SCAN+rVV10 single point with band energies, 3 runs (54 atoms, bands at 39 k-points): from 11 s (16 k-points) to 35 s (24 k-points) on 16 vCPUs, summing to 73 s.", "Together these used 5.0 vCPU-hours."]}}